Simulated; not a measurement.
{"formula": "Ho5Ga3", "space_group": "P4/ncc", "property": "magnetic ground state among collinear orders", "method": {"name": "r²SCAN", "program": "our DFT code", "known_error": "On metals with no moment on V to Ni or in an f shell in our tests, it told rightly whether a magnet has a net moment or is an antiferromagnet in 4 of 7, gave moments to 7 of 18 that have no magnetic order, and made weak magnets' moments several times too large. Its competing phases and elements may have used any of our builds. Put on one zero, their energies agreed within 0.13 meV per atom in nine of ten, but about one magnetic run in fifty ended in another state."}, "notes": ["Ho is calculated as trivalent, with its 4f electrons held in the core, so their moment and levels are left out. Its PAW file is pslibrary's, regenerated with an added f projector that was set by agreement with VASP."], "structure": {"origin_choice": 2, "cell": {"a": 7.557, "c": 13.994}, "sites": [["Ho", "4c", 0.25, 0.25, 0.2323], ["Ho", "16g", 0.0706, 0.5906, 0.1031], ["Ga", "4c", 0.25, 0.25, 0.0056], ["Ga", "8f", 0.1278, 0.8722, 0.25]], "relaxed_in": "r²SCAN", "starting_structure": "a calculated one from the Materials Project"}, "values": {"magnetic_order_without_4f_moments": "none", "kind_of_order_is_decided_in_this_method": true, "net_moment_without_4f_moments_μB_per_formula_unit": 0.0}, "ground_state": {"method": "r²SCAN", "program": "our DFT code", "energy_above_hull_meV_per_atom": 11}, "notes_on_the_results": {"notes": ["No lower state came from starting with parallel or opposed spins.", "Its lanthanide's own metal may have a lower magnetic order or stacking than we have counted, which could raise the energy above the hull slightly.", "In r²SCAN the crystal came out without moments, but a metal with much Ho can have a lower state with weak 5d moments, as the element has. Its formation energy, and any height above the hull, would then be slightly too high."]}}